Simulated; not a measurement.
{"formula": "BaIn", "space_group": "I4/mmm", "property": "Bader charges", "method": {"name": "r²SCAN, with Bader's analysis of the density", "program": "our DFT code", "known_error": "In our tests on over 100 crystals, our DFT code's and VASP's mean charges of an element differed by 0.01 e in the median, and by about 0.3 e at most, in perchlorates, where our DFT code's match a calculation with all the electrons."}, "notes": ["Sites are numbered by element in the order of the structure's list, and are given only where an element's atoms differ by 0.05 e or more.", "A Bader charge is not an oxidation state: in a salt it's usually smaller, and in an alloy it also counts how the atoms share the space.", "Our own script averages the atoms' charges, and gives any maximum of the density on a bond between two like atoms of a non-metal or metalloid to those atoms.", "Electrons between the atoms, as in an electride, count as an atom's unless the density has a maximum there."], "values": {"mean_charges_e": {"Ba": 1.09, "In": -1.09}, "charges_of_unlike_sites_e": {"Ba1": 1.13, "Ba2": 1.04}, "mean_basin_volumes_Å3": {"Ba": 31.7, "In": 43.4}}, "structure": {"cell": {"a": 8.015, "c": 9.344}, "sites": [["Ba", "4d", 0, 0.5, 0.25], ["Ba", "4e", 0, 0, 0.1886], ["In", "8h", 0.3059, 0.3059, 0]], "relaxed_in": "r²SCAN", "starting_structure": "a calculated one from the Alexandria database"}, "ground_state": {"method": "r²SCAN", "program": "our DFT code", "energy_above_hull_meV_per_atom": 7, "magnetic_order": "none"}, "notes_on_the_results": {"notes": ["The remaining notes are on the crystal's structure and ground state.", "The crystal lies 7 meV per atom above another structure of this formula, one from the Materials Project in space group Cmcm."]}, "run_times": {"this_property": ["Our DFT code, r²SCAN single point with Bader charges (8 atoms, 7×7×7 k-mesh): 21 s on 4 vCPUs (Intel Xeon)."]}}